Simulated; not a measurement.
{"formula": "MnNi2Zn", "space_group": "Fm-3m", "property": "magnetocrystalline anisotropy and orbital moments", "method": {"name": "r²SCAN with spin–orbit coupling, by second variation with a local stand-in for r²SCAN's exchange–correlation kernel in the spins' response", "program": "dft", "known_error": "We haven't tested its orbital moments against measurements."}, "notes": ["These values belong to the calculated collinear order, which may well not be the real one, and another order would have others.", "Orbital moments are means over a site's atoms, within atomic spheres, in second variation, and positive where parallel to the atom's spin.", "The finest k-mesh has 729 points, with 40 empty bands and a smearing of 0.1 eV.", "The remaining notes are on the crystal's structure and ground state.", "r²SCAN can give a metal moments that are too large, or that the real one lacks, and can choose the wrong order."], "caution": "The crystal's structure or ground state is in some doubt; see the notes after the results.", "values": {"anisotropy_constant_MJ_per_m3": null, "spin_magnetisation_T": 1.23, "orbital_moments_μB": {"spins along a": {"Mn": 0.01, "Ni": 0.036}}}, "structure": {"cell": {"a": 5.751}, "sites": [["Mn", "4a", 0, 0, 0], ["Ni", "8c", 0.25, 0.25, 0.25], ["Zn", "4b", 0.5, 0.5, 0.5]], "relaxed_in": "r²SCAN", "starting_structure": "a calculated one from the Open Quantum Materials Database"}, "ground_state": {"method": "r²SCAN", "program": "dft", "energy_above_hull_meV_per_atom": 0, "magnetic_order": "ferromagnetic"}, "notes_on_the_results": {"notes": ["Spin–orbit coupling is added to the collinear state by second variation. In r²SCAN the spin moments within atomic spheres are Mn 3.63, Ni 0.74, Zn −0.04 μB.", "The crystal and its order are cubic, so to second order in the coupling no direction is favoured. The fourth-order constant that is left isn't calculated. In a metal it is usually some hundredths of a MJ/m³, but can be much more where an atom has a large orbital moment.", "The remaining notes are on the crystal's structure and ground state.", "The crystal's relaxation moved far from the starting structure.", "The crystal's relaxation began in space group I4/mmm with 4 atoms in the primitive cell, and ended within 0.03 Å of the higher symmetry of space group Fm-3m."]}, "run_times": {"this_property": ["r²SCAN single point with force-theorem magnetic anisotropy (4 atoms, 9×9×9 k-mesh, spin-polarised): 18 s on 4 vCPUs (Intel Xeon)."]}}